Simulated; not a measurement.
{"formula": "Ca3HgBr8", "space_group": "R-3m", "property": "Bader charges", "method": {"name": "r²SCAN+rVV10, with Bader's analysis of the density", "program": "our DFT code", "known_error": "In our tests on over 100 crystals, our DFT code's and VASP's mean charges of an element differed by 0.01 e in the median, and by about 0.3 e at most, in perchlorates, where our DFT code's match a calculation with all the electrons."}, "notes": ["Sites are numbered by element in the order of the structure's list, and are given only where an element's atoms differ by 0.05 e or more.", "A Bader charge is not an oxidation state: in a salt it's usually smaller, and in an alloy it also counts how the atoms share the space.", "Our own script averages the atoms' charges, and gives any maximum of the density on a bond between two like atoms of a non-metal or metalloid to those atoms.", "The values leave out spin–orbit coupling.", "The remaining notes are on the crystal's structure and ground state.", "The gap of a halide in r²SCAN+rVV10 is typically 25 to 35% too narrow, by our tests."], "values": {"mean_charges_e": {"Ca": 1.56, "Hg": 0.78, "Br": -0.68}, "charges_of_unlike_sites_e": {"Br1": -0.77, "Br2": -0.65}, "mean_basin_volumes_Å3": {"Ca": 13.6, "Hg": 21.3, "Br": 39.0}}, "structure": {"cell": {"a": 8.34, "c": 18.828}, "sites": [["Ca", "9d", 0.5, 0, 0.5], ["Hg", "3b", 0, 0, 0.5], ["Br", "6c", 0, 0, 0.25], ["Br", "18h", 0.1637, 0.8363, 0.584]], "relaxed_in": "r²SCAN+rVV10", "starting_structure": "a calculated one from the Alexandria database"}, "ground_state": {"method": "r²SCAN+rVV10", "program": "our DFT code", "energy_above_hull_meV_per_atom": 17, "magnetic_order": "none"}, "notes_on_the_results": {"notes": ["The remaining notes are on the crystal's structure and ground state.", "The crystal's relaxation began in space group C2/m with 12 atoms in the primitive cell, and ended within 0.03 Å of the higher symmetry of space group R-3m."]}, "run_times": {"this_property": ["Our DFT code, r²SCAN+rVV10 single point with Bader charges (12 atoms, 105 k-points): 21 s on 16 vCPUs (Intel Xeon)."]}}